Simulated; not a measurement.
{"step": "Hf(CH3O)(CH3)* → Hf(CH3)* + CH3O*", "face": "HfN(100)", "about": "Part of a network of reactions for the thermal atomic layer deposition of HfN on itself. The slab was cut from the crystal at rev-vdW-DF2's lattice (a = 4.529 Å), and is 6.9 Å thick, with its lowest 50% of atoms held and Hf and N outermost. In rev-vdW-DF2 it had the lowest surface energy of 6 endings with the film's own formula, of 6 low-index faces that aren't polar, each in its smallest cell. In rev-vdW-DF2's tests of this slab with Cl, CO and an adatom, a finer k-mesh than the energies' moved an energy of adsorption by up to 0.02 eV (1.1%), a wider cell (where the site was the same) by 0.01 eV (0.6%), and more held layers by 0.07 eV (3.0%), where the percentages are of those energies' mean size. Its low work function can bring the program's warning of density in the vacuum, but 7.5 Å more vacuum moved the energies of NH₃, NH₂ and Br by at most 0.001 eV (0.1% of their binding). Vibrations are taken on a rigid slab, so by the reduced mass the stretch of a bond to one of its N, other than H's, can be a quarter or more too low.", "method": "Plane-wave PAW DFT in our DFT code. rev-vdW-DF2 made the structures and vibrations, from starts that learned potentials proposed, and r²SCAN+rVV10, optB88-vdW and RPBE are single points on those structures. optB88-vdW is close kin to rev-vdW-DF2, so their agreement shows little, and RPBE has no dispersion, so it binds large fragments too weakly. A star marks what is adsorbed. Each fragment is alone in its cell on a clean face, where a film that grows is crowded and rough. Energies are electronic, with no zero-point energy unless they say so. The slab is Hf40N40, with its lowest 40 atoms held, in a cell of 1.03 nm² by 25 Å, with a dipole correction. Its k-mesh is 2×2 shifted for structures and 3×3 for energies, which are extrapolated from a Gaussian smearing of 0.2 eV. Each energy had a search for lower electronic states. rev-vdW-DF2's also tested for a magnet, and the other methods have spin only where it found one. Wavenumbers are with the slab held still, so by the reduced mass the stretch of a bond to one of its atoms is too low, by up to about half where that atom is much the lighter. Reactants and products are each at their lowest found, and apart, from runs that aren't among those timed here. Atoms count as bonded within 1.22 times the sum of their covalent radii plus 0.1 Å, and hollows of different stacking aren't told apart.", "search": "The learned potential PET-MAD began 18 scans and 40 guesses with the bonds half made, and refined the lowest, which it also tried at 24 other places. Another learned potential climbed from 32 copies of the lowest tops. DFT tried 1 of the lowest paths, and a lower one may exist. Moves between sites and conformers are taken to be faster than the step. One calculator jumped between all these structures, which is the likely cause of any warning on its trajectory's energy.", "known_errors": ["Against 15 barriers of small molecules on Ru, Rh, Ir and NiAl, derived from measurements (three are those of functionals that match molecular beams, one of them RPBE), the mean absolute error was 0.41 eV (46% of the mean size) in rev-vdW-DF2, 0.50 (55%) in r²SCAN+rVV10, 0.35 (39%) in optB88-vdW and 0.16 (18%) in RPBE. On average rev-vdW-DF2 put the 7 from the gas 0.56 eV (77%) too low, the 5 splittings on the surface 0.29 eV (31%) too low and the 3 recombinations 0.28 eV (22%) too high. In rev-vdW-DF2, 29 differences between them of over 0.2 eV (0.87 on average) were 58% off, and 86% had the right sign. So rev-vdW-DF2 missed our pass mark (0.2 eV and 25%, with differences under 50% off and 85% right in sign). RPBE met it. Trends between faces are barely tested. No measured case had a halogen, a precursor or a large ligand, or was on Mo or a silicide.", "In all 26 whole reactions that were checked against tabulated enthalpies (of metal halides, carbonyls and RuO₄), all four methods put the way from the gaseous precursor to the film too far uphill, by a mean 1.6 to 1.9 eV a molecule (47% to 57% of the mean size). Their spread doesn't show this error, and how it's shared among the steps is unknown.", "A random 162 steps were searched again on PET-MAD alone, about three times as hard and from another seed. In rev-vdW-DF2 its top was over 0.1 eV lower (about 14% of a typical barrier) in 24, and that much higher in 11. Only 10 of the lower ones were converged saddles that lead to the products, and those were at most 0.5 eV lower.", "As a test of the program alone, VASP made r²SCAN+rVV10 single points on the same structures for 1099 steps of smaller fragments without spin. Its barriers differed from our DFT code's by a mean 0.004 eV (0.6% of their mean size), and by at most 0.03."], "outcome": "The top is a saddle that was converged on DFT's forces, with a negative curvature along its mode. DFT relaxations from its two sides gave the structures before and after it. Those could stop at 0.05 eV/Å, so either may be a shelf and no true minimum.", "top_above_the_reactants_eV": {"rev-vdW-DF2": 1.66, "r²SCAN+rVV10": 1.65, "optB88-vdW": 1.64, "RPBE": 1.66, "range": "0.02 eV, 1% of their mean size (0.02 eV without RPBE)"}, "reaction_energy_eV": {"rev-vdW-DF2": 1.18, "r²SCAN+rVV10": 1.06, "optB88-vdW": 1.13, "RPBE": 0.91, "range": "0.27 eV, 25% of their mean size (0.12 eV without RPBE)", "signs": "agree"}, "rates": {"about": "By transition-state theory, at kT/h over the highest in free energy of the top and the two sides, with no tunnelling, diffusion or count of equivalent paths. Where two fragments meet, a constant is per site, and is to be multiplied by both coverages. The adsorbate's atoms vibrate harmonically on a rigid slab, with imaginary modes and those under 50 cm⁻¹ raised to that, which understates the entropy of what is loosely bound.", "°C": [200, 300, 400], "forward": {"rev-vdW-DF2_zero_point_change_to_the_top_eV": -0.05, "rev-vdW-DF2_prefactor_over_the_top_at_300_°C_per_s": "1.0e+12", "log10_rate_constant_per_s": {"rev-vdW-DF2": [-5.2, -2.2, -0.1], "r²SCAN+rVV10": [-5.1, -2.1, 0.0], "optB88-vdW": [-5.0, -2.0, 0.0], "RPBE": [-5.2, -2.2, -0.1], "range": [0.2, 0.2, 0.1], "range_without_RPBE": [0.2, 0.2, 0.1]}}, "backward": {"rev-vdW-DF2_zero_point_change_to_the_top_eV": -0.03, "rev-vdW-DF2_prefactor_over_the_top_at_300_°C_per_s": "1.2e+11", "log10_rate_constant_per_s": {"rev-vdW-DF2": [6.3, 7.1, 7.7], "r²SCAN+rVV10": [5.0, 6.1, 6.8], "optB88-vdW": [5.9, 6.8, 7.4], "RPBE": [3.3, 4.7, 5.6], "range": [3.0, 2.4, 2.1], "range_without_RPBE": [1.3, 1.0, 0.9]}}}, "in_rev-vdW-DF2": {"apart": {"Hf(CH3O)(CH3)*": "Hf to 4 Hf and 1 N; C to 1 Hf; O to 1 Hf", "Hf(CH3)*": "Hf to 4 Hf and 1 N; C to 1 Hf", "CH3O*": "O to 1 Hf"}, "along_the_path": {"before": {"eV_against_the_top_on_the_structures_mesh": -1.65, "parting_Hf1–O10_Å": 2.07, "bonded": "Hf to 4 Hf and 1 N; C to 1 Hf; O to 1 Hf"}, "top": {"eV_against_the_top_on_the_structures_mesh": 0.0, "parting_Hf1–O10_Å": 3.49, "bonded": "Hf to 4 Hf and 1 N; C to 1 Hf; O to 2 Hf"}, "after": {"eV_against_the_top_on_the_structures_mesh": -0.54, "parting_Hf1–O10_Å": 5.02, "bonded": "Hf to 4 Hf and 1 N; C to 1 Hf; O to 1 Hf"}}, "at_the_top": {"bonds_to_the_slab_Å": {"Hf1–N(s)": [2.11], "Hf1–Hf(s)": [3.03, 3.08, 3.11, 3.17], "C2–Hf(s)": [2.52], "O10–Hf(s)": [2.25, 2.5]}, "own_bonds_Å": {"Hf1–C2": 2.2, "C6–O10": 1.39}, "bader_charge_e": -0.65, "bader_charges_e": {"Hf1": 0.82, "C2": -0.62, "C6": 0.52, "O10": -1.19}, "work_function_eV": {"clean": 2.87, "with_it": 2.81}, "d_band_centre_of_the_bonded_atoms_when_clean_eV": 1.44, "largest_move_of_a_slab_atom_Å": 0.18, "wavenumbers_cm-1": "86i 66 79 120 139 145 181 255 257 264 272 322 361 488 522 1049 1105 1121 1138 1343 1360 1367 1393 1431 2546 2663 2758 2828 2874 2883", "structure_Å": "Hf1 0.00 0.00 2.05; C2 -0.87 -1.98 2.50; H3 -1.67 -1.48 3.11; H4 -1.28 -2.96 2.21; H5 0.00 -2.20 3.16; C6 0.12 2.84 2.87; H7 -0.89 2.43 2.58; H8 0.70 1.99 3.34; H9 -0.04 3.56 3.70; O10 0.82 3.39 1.81; Hf(s) 1.16 2.06 0.03; Hf(s) 2.19 -1.02 -0.01; Hf(s) -1.95 0.99 -0.05; Hf(s) -0.89 -2.10 -0.02; N(s) 0.12 -0.03 -0.05; Hf(s) 0.17 4.95 -0.03"}}, "run_times": ["a search for a fragment's poses with the learned potential PET-MAD (90 atoms): 472 s on 16 vCPUs (AMD EPYC).", "a search for a step's saddles with the learned potential PET-MAD (90 atoms): 1,617 s on 16 vCPUs (AMD EPYC).", "rev-vdW-DF2 search for a saddle and its ends in our DFT code, with the learned potential PET-MAD choosing the steps (90 atoms): 860 s on 16 vCPUs (AMD EPYC).", "rev-vdW-DF2 relaxation of a slab in our DFT code (80 atoms): 41 s on 16 vCPUs (AMD EPYC).", "rev-vdW-DF2 single point on a slab in our DFT code, with a search for lower electronic states, 3 runs (80 to 90 atoms): 50 to 641 s each on 16 vCPUs (AMD EPYC, Intel Xeon).", "r²SCAN+rVV10 single point on a slab in our DFT code, with a search for lower electronic states, 2 runs (80 to 90 atoms): 185 to 248 s each on 16 vCPUs (AMD EPYC).", "optB88-vdW single point on a slab in our DFT code, with a search for lower electronic states, 2 runs (80 to 90 atoms): 68 to 100 s each on 16 vCPUs (AMD EPYC, Intel Xeon).", "RPBE single point on a slab in our DFT code, with a search for lower electronic states, 2 runs (80 to 90 atoms): 60 to 91 s each on 16 vCPUs (AMD EPYC, Intel Xeon).", "searches for saddles and their ends with a learned potential, and not DFT (90 atoms): 41 s on one shared H100.", "rev-vdW-DF2 force constants of an adsorbate by finite differences in our DFT code, 2 runs (90 atoms): 643 to 666 s each on 16 vCPUs (AMD EPYC, Intel Xeon)."]}